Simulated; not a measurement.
{"formula": "BaCaFe4O7", "space_group": "Cc", "property": "a calculation that gave no result", "of": {"calculation": "the dielectric response"}, "method": {"name": "the dielectric response, for the crystal as relaxed in r²SCAN+U (U = 2.5 eV on Fe)", "program": "dft"}, "notes": ["Perturbation theory here doesn't take r²SCAN+U with spin. So this calculation moves atoms for the vibrations and the Born charges, and takes the electronic permittivity from HSE06, or failing that from PBEsol. It also repeats the whole in PBEsol, for comparison.", "The remaining notes are on the crystal's structure and ground state.", "In our tests on oxides, the gap in r²SCAN with a U missed measured ones by 0.5 eV on average, and was about as often too wide as too narrow.", "r²SCAN+U can choose the wrong magnetic order, or give one to a crystal that really has none.", "With a U, an order of the d orbitals can distort a crystal far more than it really does."], "caution": "The crystal's structure or ground state is in some doubt; see the notes after the results.", "structure": {"cell": {"a": 6.433, "b": 10.957, "c": 10.348, "beta": 91.28}, "sites": [["Ba", "4a", 0, 0.1693, 0], ["Ca", "4a", 0.0056, 0.1697, 0.624], ["Fe", "4a", 0.0089, 0.4933, 0.5615], ["Fe", "4a", 0.2656, 0.0868, 0.3144], ["Fe", "4a", 0.2804, 0.4255, 0.8165], ["Fe", "4a", 0.4738, 0.1828, 0.809], ["O", "4a", 0.002, 0.5, 0.2454], ["O", "4a", 0.0421, 0.0166, 0.7771], ["O", "4a", 0.2453, 0.2444, 0.2493], ["O", "4a", 0.269, 0.4592, 0.0025], ["O", "4a", 0.277, 0.2822, 0.7117], ["O", "4a", 0.3046, 0.1023, 0.495], ["O", "4a", 0.4302, 0.1578, 0.9912]], "relaxed_in": "r²SCAN+U (U = 2.5 eV on Fe)", "starting_structure": "a calculated one from the Open Quantum Materials Database"}, "ground_state": {"method": "r²SCAN+U", "program": "dft", "energy_above_hull_meV_per_atom": 23, "magnetic_order": "antiferromagnetic"}, "notes_on_the_results": {"notes": ["It was stopped before it finished.", "The remaining notes are on the crystal's structure and ground state.", "The crystal's relaxation began in space group P31c with 26 atoms in the primitive cell, and didn't keep that symmetry.", "Started from a learned potential's guess instead, DFT relaxes the crystal into another form, with space group Cc and 13.99 Å³ per atom, which is 3 meV per atom lower.", "The lowest calculated mixture of competing phases rests on the fitted energy of Fe, with which that metal's compounds are usually off by 0.1 eV for each of its atoms, and seldom by over 0.3. Alloys and other metal-rich compounds of Fe are left out in r²SCAN+U, and one of them might lower the mixture."]}, "run_times": {"this_calculation": ["r²SCAN+U finite-difference Γ-point phonons with their ground state, unfinished (52 atoms, 24 k-points, spin-polarised): 5.0 h on 16 vCPUs (AMD EPYC)."]}}